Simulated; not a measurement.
{"subject": "a clean grain boundary", "material": "Cu (fcc)", "boundary": "Σ31 (7-32)[11-2] symmetric tilt boundary", "method": "Plane-wave PAW DFT in our DFT code, at 0 K, without vibrations or spin–orbit coupling. The cell is a periodic bicrystal of 110 atoms, with two equivalent boundaries about 13 Å apart. r²SCAN relaxed its atoms (to 0.01 eV/Å, from a shaken start in place of the program's test for saddles) and its third vector, with the other two held at r²SCAN's bulk lattice. The boundary's energy is the bicrystal's excess over the perfect crystal, on the same k-points in the plane. The work of separation is the energy to part one boundary into two faces in the same repeat, so it has no plastic work and no larger reconstruction. The faces are as the cut leaves them, and may keep part of the boundary. r²SCAN relaxed the faces on a coarser mesh, and their energy is on the bicrystal's. The values in PBEsol and RPBE are single points on r²SCAN's structures, scaled evenly to each method's own bulk volume. The bicrystal's mesh has 68 k-points, a Gaussian smearing of 0.15 eV is extrapolated to none, and the smooth cutoff's middle is 450 eV in r²SCAN, 450 eV in PBEsol and 450 eV in RPBE. The search for lower electronic states was on for these energies.", "search": "Potentials only proposed the structures. 1,690 trials, many with annealing, varied the grains' slide and the boundary's number of atoms, in repeats of up to 2 coincidence cells. Most ran on the learned potential NEP89, and the learned potential PET-MAD ranked the best. The first two searches, which were independent, ended on the same energy. r²SCAN relaxed 5 candidates, and this is the lowest that ended soundly, or the simplest within 0.003 J/m² plus 0.7% of it. The cut is the weakest that the potential found among 99 flat and wavy ones, with the two weakest compared in r²SCAN.", "lab_check": "This sort missed its lab check, of clean boundaries in metals. The median of three of our higher-energy boundaries stood for a polycrystal. The energies were measured hot, and ours are at 0 K. Works of separation are unchecked.", "our_tests": "These are of samples from all our crystals. Of 62 boundaries searched again, about three times as long and from other seeds, 4 fell by 3 to 5% in energy and no other by over 1%. In 30, grains 1.7 times as thick changed the energy by 1.3% on average (at most 6.5%), and the excess volume by 0.03 Å (10% of its mean). Relaxing 13 again, with no symmetry and the program's own tolerances and test for saddles, left 12 within 0.5%, while one grain of the other transformed. On six, VASP's r²SCAN was within 3% of our DFT code's in the work of separation, and in the energy within 4%, or 0.003 J/m² for a twin of 0.02.", "doubts": ["Some of these results are doubtful; see the notes after them."], "geometry": {"relation": "The upper grain is the lower one turned by 180° about the boundary's normal.", "disorientation_deg": 52.2, "lower_grain's_directions": {"x": "[11-2]", "y": "[285]"}, "r²SCAN_lattice_constants_A": [3.576, 3.576, 3.576], "in_series": ["symmetric tilt about [11-2], at 52.2° (the tilt angle, which is 0° on (1-10))"]}, "boundary_energy_J_m2": {"r²SCAN": 0.792, "PBEsol": 0.824, "RPBE": 0.646}, "work_of_separation_J_m2": {"r²SCAN": 2.98, "PBEsol": 3.15, "RPBE": 2.08}, "agreement": "The methods agree on the sign of the boundary's energy, and span 22% of r²SCAN's value. The methods agree on the sign of the work of separation, and span 36% of r²SCAN's value.", "r²SCAN_form": {"about": "A bond joins atoms within 3.05 Å. An atom is disturbed if its nearest shells, of twelve or more atoms, lie, as a root mean square, over a tenth of the shortest bond from their places in either grain. A hole's radius is the distance from its middle to the nearest nucleus. Counts are for one boundary.", "excess_volume_A3_per_A2": 0.14, "repeat_in_coincidence_cells": 1, "repeat's_area_A2": 50.3, "the_boundary's_plane_is": "a mirror", "disturbed_atoms_per_nm2": 37.7, "net_bonds_missing_per_nm2": 7.9, "bonds_cut_in_separation_per_nm2": 59.6, "shortest_distances_A": {"bicrystal": {"Cu–Cu": 2.28}, "bulk": {"Cu–Cu": 2.53}}, "roomiest_hole's_radius_A": {"bicrystal": 1.95, "bulk": 1.79}}, "r²SCAN_sites": {"about": "The 12 most disturbed of the boundary's unlike sites, and then the bulk's.", "columns": ["element", "height_over_the_boundary_A", "in_each_repeat", "bonds", "shortest_bond_A", "mean_bond_A", "voronoi_volume_A3", "bader_charge_e"], "rows": [["Cu", 0.0, 1, 10, 2.38, 2.45, 11.1, -0.07], ["Cu", 0.0, 1, 14, 2.43, 2.72, 13.3, 0.07], ["Cu", 0.0, 1, 12, 2.4, 2.54, 11.7, 0.01], ["Cu", 0.0, 1, 12, 2.45, 2.57, 12.1, 0.02], ["Cu", 0.0, 1, 12, 2.49, 2.59, 12.5, 0.02], ["Cu", 1.14, 2, 11, 2.28, 2.5, 11.2, -0.02], ["Cu", 1.48, 2, 12, 2.38, 2.6, 12.3, 0.01], ["Cu", 1.24, 2, 11, 2.43, 2.53, 12.0, -0.01], ["Cu", 1.21, 2, 11, 2.42, 2.52, 11.8, 0.0], ["Cu", 1.18, 2, 11, 2.37, 2.5, 11.5, 0.0], ["Cu", 2.68, 2, 12, 2.36, 2.57, 11.7, 0.01], ["Cu", 2.12, 2, 12, 2.39, 2.52, 11.1, -0.01], ["Cu", "bulk", null, 12, 2.53, 2.53, 11.4, 0.0]]}, "r²SCAN_other_forms": [{"repeat_in_coincidence_cells": 1, "boundary_energy_J_m2": 0.798, "excess_volume_A3_per_A2": 0.16}, {"repeat_in_coincidence_cells": 2, "boundary_energy_J_m2": 0.823, "excess_volume_A3_per_A2": 0.22}], "r²SCAN_structure": {"about": "The relaxed bicrystal, in Cartesian Å. One boundary lies at z = 12.62, and the other at about 0.", "cell": [[4.379, 0.0, 0.0], [-1.46, 11.494, 0.0], [0.0, 0.0, 25.246]], "atoms": ["Cu 1.17 9.83 0.00", "Cu 1.79 0.71 0.00", "Cu 1.07 3.10 0.00", "Cu 0.44 5.46 0.00", "Cu -0.16 7.79 0.00", "Cu 2.00 7.29 1.14", "Cu 2.61 4.89 1.18", "Cu 3.27 2.53 1.21", "Cu 3.99 0.19 1.24", "Cu -1.14 9.38 1.48", "Cu -0.23 6.69 2.12", "Cu 0.42 4.29 2.21", "Cu 1.10 1.94 2.28", "Cu 0.38 11.12 2.36", "Cu 1.01 8.78 2.68", "Cu 1.90 6.13 3.23", "Cu 2.59 3.73 3.36", "Cu 3.30 1.39 3.45", "Cu 2.56 10.55 3.58", "Cu 3.21 8.16 3.82", "Cu -0.31 5.58 4.29", "Cu 0.40 3.19 4.46", "Cu 1.11 0.84 4.58", "Cu 0.35 9.99 4.74", "Cu 1.03 7.59 4.97", "Cu 1.87 5.03 5.41", "Cu 2.58 2.63 5.60", "Cu 3.29 0.28 5.74", "Cu 2.53 9.42 5.89", "Cu 3.24 7.02 6.10", "Cu -0.32 4.48 6.52", "Cu 0.39 2.08 6.73", "Cu -0.37 11.22 6.88", "Cu 0.34 8.86 7.02", "Cu 1.05 6.47 7.21", "Cu 1.89 3.91 7.65", "Cu 2.57 1.51 7.88", "Cu 1.81 10.66 8.04", "Cu 2.52 8.31 8.16", "Cu 3.23 5.92 8.33", "Cu -0.29 3.33 8.80", "Cu 0.36 0.94 9.04", "Cu -0.38 10.11 9.17", "Cu 0.33 7.76 9.26", "Cu 1.02 5.37 9.39", "Cu 1.91 2.71 9.94", "Cu 2.54 0.38 10.27", "Cu 1.82 9.55 10.34", "Cu 2.50 7.20 10.41", "Cu 3.15 4.81 10.50", "Cu 4.06 2.12 11.15", "Cu -1.07 11.30 11.39", "Cu -0.35 8.97 11.41", "Cu 0.31 6.60 11.44", "Cu 0.92 4.21 11.48", "Cu 1.75 1.67 12.62", "Cu 1.13 10.78 12.62", "Cu 1.85 8.40 12.62", "Cu 2.48 6.03 12.62", "Cu 3.08 3.70 12.62", "Cu 0.92 4.21 13.76", "Cu 0.31 6.60 13.81", "Cu -0.35 8.97 13.83", "Cu -1.07 11.30 13.86", "Cu 4.06 2.12 14.10", "Cu 3.15 4.81 14.75", "Cu 2.50 7.20 14.84", "Cu 1.82 9.55 14.90", "Cu 2.54 0.38 14.98", "Cu 1.91 2.71 15.30", "Cu 1.02 5.37 15.85", "Cu 0.33 7.76 15.98", "Cu -0.38 10.11 16.07", "Cu 0.36 0.94 16.20", "Cu -0.29 3.33 16.44", "Cu 3.23 5.92 16.92", "Cu 2.52 8.31 17.08", "Cu 1.81 10.66 17.20", "Cu 2.57 1.51 17.36", "Cu 1.89 3.91 17.59", "Cu 1.05 6.47 18.03", "Cu 0.34 8.86 18.22", "Cu -0.37 11.22 18.36", "Cu 0.39 2.08 18.51", "Cu -0.32 4.48 18.72", "Cu 3.24 7.02 19.15", "Cu 2.53 9.42 19.36", "Cu 3.29 0.28 19.51", "Cu 2.58 2.63 19.65", "Cu 1.87 5.03 19.83", "Cu 1.03 7.59 20.28", "Cu 0.35 9.99 20.50", "Cu 1.11 0.84 20.67", "Cu 0.40 3.19 20.78", "Cu -0.31 5.58 20.95", "Cu 3.21 8.16 21.43", "Cu 2.56 10.55 21.66", "Cu 3.30 1.39 21.79", "Cu 2.59 3.73 21.88", "Cu 1.90 6.13 22.01", "Cu 1.01 8.78 22.57", "Cu 0.38 11.12 22.89", "Cu 1.10 1.94 22.97", "Cu 0.42 4.29 23.03", "Cu -0.23 6.69 23.12", "Cu -1.14 9.38 23.77", "Cu 3.99 0.19 24.01", "Cu 3.27 2.53 24.04", "Cu 2.61 4.89 24.06", "Cu 2.00 7.29 24.10"]}, "notes_on_the_results": {"doubts": ["Few or none of the search's random starts led straight to this form, so a lower one may well exist.", "The grains are distorted even in their middles (an atom's neighbours lie up to 0.15 Å from their places), so the two boundaries interact. ", "Its other forms may differ from it only in their grains' thickness."]}, "run_times": ["search for the boundary's low forms, on the learned potential NEP89 (in LAMMPS) and the learned potential PET-MAD, 2 runs: 1,139 to 1,157 s each on 16 vCPUs (AMD EPYC).", "r²SCAN relaxation of the bulk, in our DFT code (1 atoms): 13 s on 16 vCPUs (AMD EPYC).", "r²SCAN relaxation of one form of the boundary, with single points of it and of the perfect crystal, in our DFT code, 4 runs (108 to 110 atoms): 376 to 600 s each on 16 vCPUs (AMD EPYC).", "r²SCAN relaxation of one form of the boundary, with single points of it and of the perfect crystal, in our DFT code (222 atoms): 635 s on 32 vCPUs (AMD EPYC).", "r²SCAN single points of the bicrystal and the perfect crystal, in our DFT code, 3 runs (108 to 222 atoms): 586 to 1,377 s each on 32 vCPUs (AMD EPYC).", "search for the weakest cut, on the learned potential PET-MAD (110 atoms): 116 s on 16 vCPUs (AMD EPYC).", "r²SCAN relaxation and single point of the cleaved cell, in our DFT code, 2 runs (110 atoms): 800 to 986 s each on 32 vCPUs (AMD EPYC).", "PBEsol relaxation of the bulk, in our DFT code (1 atoms): 12 s on 16 vCPUs (AMD EPYC).", "PBEsol single points of the bicrystal and the perfect crystal, in our DFT code (110 atoms): 680 s on 16 vCPUs (AMD EPYC).", "PBEsol single point of the cleaved cell, in our DFT code (110 atoms): 372 s on 32 vCPUs (AMD EPYC).", "RPBE relaxation of the bulk, in our DFT code (1 atoms): 13 s on 16 vCPUs (AMD EPYC).", "RPBE single points of the bicrystal and the perfect crystal, in our DFT code (110 atoms): 537 s on 16 vCPUs (AMD EPYC).", "RPBE single point of the cleaved cell, in our DFT code (110 atoms): 525 s on 32 vCPUs (AMD EPYC)."]}